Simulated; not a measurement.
{"formula": "LiGd2Ru", "space_group": "Fm-3m", "property": "orbital make-up of the electronic states", "method": {"name": "r²SCAN, with Löwdin's projections of the states", "program": "our DFT code", "known_error": "In our tests on 61 crystals, our DFT code and VASP agreed within 0.05 eV on a centre and 1 point on a share nine times in ten, but another choice of orbitals often changes a share by 10 to 60% of itself, and typically moves a centre by 0.1 eV, or by 0.3 for an early metal's d and 0.7 for a metal's p."}, "notes": ["Our DFT code projects the states on free atoms' orbitals, made orthogonal by Löwdin's method, and our own script averages over energy, so counts and shares are approximate.", "A shell's centre is the mean energy of the middle 80% of its filled states, over all its element's atoms, and its marks are the means around their 10% and 90% points. Its count includes its share of the bonds, so a formally empty shell has one too.", "r²SCAN puts Gd's filled 4f states about 3 eV too high, and its empty ones too low.", "Energies are from the Fermi level, and states are counted down to −12 eV, or −17 for Gd 5d. A shell may have gaps between its marks, so its centre is a mean and needn't be a level. Weight in a distant band can pull a mark far out, and the centre too.", "Densities of states are of both spins, and are converged to about 5%, except beside narrow peaks and in dips. Those at the Fermi level are averaged over about 0.1 eV, so beside a steep edge they take in its tail.", "The rest of the states lies in shells that aren't named, such as most elements' outer s, or in no orbital, as between the atoms. Most metals' empty p shells aren't projected on, so their neighbours' counts and shares take in part of that weight.", "The d shell of Gd is wide enough to take in part of the neighbours' states, so its weight in the filled states and at the Fermi level can be too high.", "These states are calculated without spin–orbit coupling, which would split Gd 4f.", "The remaining notes are on the crystal's structure and ground state.", "r²SCAN can give a metal moments that are too large, or that the real one lacks, and can choose the wrong order."], "structure": {"cell": {"a": 7}, "sites": [["Li", "4a", 0, 0, 0], ["Gd", "8c", 0.25, 0.25, 0.25], ["Ru", "4b", 0.5, 0.5, 0.5]], "relaxed_in": "r²SCAN", "starting_structure": "a calculated one from the Materials Project"}, "values": {"filled_shells": {"Gd 5d": {"electrons_per_atom": 2.2, "centre_eV": -1.66, "lower_mark_eV": -2.7, "upper_mark_eV": -0.4}, "Gd 4f": {"electrons_per_atom": 7.0, "centre_eV": -5.07, "lower_mark_eV": -5.1, "upper_mark_eV": -5.0}, "Ru 4d": {"electrons_per_atom": 7.5, "centre_eV": -1.72, "lower_mark_eV": -2.4, "upper_mark_eV": -1.0}}, "states_at_the_fermi_level_per_eV_per_atom": 0.47, "mean_states_per_eV_per_atom_in_ranges_from_the_fermi_level": {"−1.5 to 0 eV": 0.77, "−0.3 to 0 eV": 0.5, "0 to 0.3 eV": 0.52, "0 to 1.5 eV": 0.61}, "shares_at_the_fermi_level_percent": {"Gd 5d": 60, "Ru 4d": 17, "Gd 4f": 1, "the rest": 22}, "states_at_the_fermi_level_per_eV_per_atom_of_its_element": {"Gd 5d": 0.57, "Gd 4f": 0.011, "Ru 4d": 0.32}}, "ground_state": {"method": "r²SCAN", "program": "our DFT code", "energy_above_hull_meV_per_atom": 16, "magnetic_order": "ferromagnetic"}, "notes_on_the_results": {"notes": ["Within 1.5 eV of the Fermi level the density of states, per eV and atom and averaged over about 0.1 eV, is highest (3.19) at the lower end of that range. Within 1.5 eV of the Fermi level it is lowest (0.47) at +0.95 eV."]}, "run_times": {"this_property": ["Our DFT code, r²SCAN single point with density of states (4 atoms, 9×9×9 k-mesh, 16×16×16 k-mesh for the density of states, spin-polarised): 32 s on 4 vCPUs (Intel Xeon)."]}}